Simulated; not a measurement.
{"formula": "Ag6RuF12", "space_group": "R-3", "property": "shifts of the vibrations at Γ with pressure", "method": {"name": "harmonic modes at Γ, from force constants by displacements in r²SCAN, in cells with 1% less and more volume, with the shape and atoms relaxed, in the same magnetic order", "program": "The DFT code, with our own scripts for the modes and their slopes", "known_error": "We haven't tested a magnet's slopes against measurement, but in 14 insulators without moments, half of 62 measured slopes, all under 10 cm⁻¹ per GPa, were met within 0.4."}, "notes": ["A Grüneisen parameter is −d ln ν/d ln V, and a slope is that times the frequency over the bulk modulus, both at zero pressure and 0 K.", "In our tests, two codes' Grüneisen parameters differed by up to 0.15 for lines above 170 cm⁻¹, and mostly by up to 0.4 for those from 90 to 150, and none under 90 was compared. For a line near 90 cm⁻¹ that pressure softens fast, they were −5.9 and −4.4.", "Polar modes are taken at their transverse frequencies.", "The remaining notes are on the crystal's structure and ground state.", "r²SCAN can choose the wrong magnetic order, or give one to a crystal that really has none."], "caution": "The crystal's structure or ground state is in some doubt; see the notes after the results.", "structure": {"cell": {"a": 10.084, "c": 9.777}, "sites": [["Ag", "18f", 0.0348, 0.2475, 0.6466], ["Ru", "3a", 0, 0, 0], ["F", "18f", 0.0159, 0.2261, 0.3943], ["F", "18f", 0.0526, 0.1772, 0.8924]], "relaxed_in": "r²SCAN", "starting_structure": "a calculated one from the Alexandria database"}, "values": {"highest_mode_slope_cm-1_per_GPa": -1.0, "highest_mode_gruneisen_parameter": -0.08, "least_gruneisen_parameter_of_modes_from_50_cm-1": -0.5, "modes": [{"frequency_cm-1": 53, "symmetry": "Ag", "allowed_in": "Raman", "gruneisen_parameter": -0.5, "slope_cm-1_per_GPa": -0.5, "kinetic_energy_and_motion": "Ag 79%, F 21%"}, {"frequency_cm-1": 54, "symmetry": "Au", "allowed_in": "infrared", "gruneisen_parameter": -0.1, "slope_cm-1_per_GPa": -0.1, "kinetic_energy_and_motion": "Ag 87%"}, {"frequency_cm-1": 55, "symmetry": "Eg", "allowed_in": "Raman", "gruneisen_parameter": 0.5, "slope_cm-1_per_GPa": 0.6, "kinetic_energy_and_motion": "Ag 88%"}, {"frequency_cm-1": 63, "symmetry": "Eg", "allowed_in": "Raman", "gruneisen_parameter": 0.8, "slope_cm-1_per_GPa": 1.0, "kinetic_energy_and_motion": "Ag 71%, F 29%"}, {"frequency_cm-1": 63, "symmetry": "Ag", "allowed_in": "Raman", "gruneisen_parameter": 1.6, "slope_cm-1_per_GPa": 2.1, "kinetic_energy_and_motion": "F 84%, Ag 16%; turns RuF₆ groups"}, {"frequency_cm-1": 65, "symmetry": "Eu", "allowed_in": "infrared", "gruneisen_parameter": 1.3, "slope_cm-1_per_GPa": 1.8, "kinetic_energy_and_motion": "Ag 55%, F 26%, Ru 19%"}, {"frequency_cm-1": 74, "symmetry": "Ag", "allowed_in": "Raman", "gruneisen_parameter": 1.4, "slope_cm-1_per_GPa": 2.1, "kinetic_energy_and_motion": "Ag 88%"}, {"frequency_cm-1": 75, "symmetry": "Eu", "allowed_in": "infrared", "gruneisen_parameter": 1.3, "slope_cm-1_per_GPa": 2.0, "kinetic_energy_and_motion": "Ag 55%, F 30%"}, {"frequency_cm-1": 81, "symmetry": "Eg", "allowed_in": "Raman", "gruneisen_parameter": 3.7, "slope_cm-1_per_GPa": 6.2, "kinetic_energy_and_motion": "F 84%, Ag 16%; turns RuF₆ groups"}, {"frequency_cm-1": 94, "symmetry": "Au", "allowed_in": "infrared", "gruneisen_parameter": 4.1, "slope_cm-1_per_GPa": 7.9, "kinetic_energy_and_motion": "F 41%, Ru 40%, Ag 19%; shifts RuF₆ groups"}, {"frequency_cm-1": 96, "symmetry": "Ag", "allowed_in": "Raman", "gruneisen_parameter": 2.4, "slope_cm-1_per_GPa": 4.6, "kinetic_energy_and_motion": "Ag 96%"}, {"frequency_cm-1": 111, "symmetry": "Eu", "allowed_in": "infrared", "gruneisen_parameter": 1.9, "slope_cm-1_per_GPa": 4.2, "kinetic_energy_and_motion": "Ag 91%"}, {"frequency_cm-1": 112, "symmetry": "Au", "allowed_in": "infrared", "gruneisen_parameter": 1.1, "slope_cm-1_per_GPa": 2.4, "kinetic_energy_and_motion": "Ag 76%, F 23%"}, {"frequency_cm-1": 128, "symmetry": "Eg", "allowed_in": "Raman", "gruneisen_parameter": 1.1, "slope_cm-1_per_GPa": 2.9, "kinetic_energy_and_motion": "Ag 75%, F 25%"}, {"frequency_cm-1": 143, "symmetry": "Eu", "allowed_in": "infrared", "gruneisen_parameter": 1.8, "slope_cm-1_per_GPa": 5.2, "kinetic_energy_and_motion": "F 91%; stretches Ag–F"}, {"frequency_cm-1": 147, "symmetry": "Ag", "allowed_in": "Raman", "gruneisen_parameter": 1.9, "slope_cm-1_per_GPa": 5.7, "kinetic_energy_and_motion": "F 96%; stretches Ag–F"}, {"frequency_cm-1": 160, "symmetry": "Eg", "allowed_in": "Raman", "gruneisen_parameter": 1.9, "slope_cm-1_per_GPa": 6.1, "kinetic_energy_and_motion": "F 83%, Ag 17%; stretches Ag–F"}, {"frequency_cm-1": 176, "symmetry": "Au", "allowed_in": "infrared", "gruneisen_parameter": 2.25, "slope_cm-1_per_GPa": 8.1, "kinetic_energy_and_motion": "F 85%, Ag 15%; stretches Ag–F"}, {"frequency_cm-1": 195, "symmetry": "Eu", "allowed_in": "infrared", "gruneisen_parameter": 1.24, "slope_cm-1_per_GPa": 5.0, "kinetic_energy_and_motion": "F 97%"}, {"frequency_cm-1": 199, "symmetry": "Eg", "allowed_in": "Raman", "gruneisen_parameter": -0.17, "slope_cm-1_per_GPa": -0.7, "kinetic_energy_and_motion": "F 96%"}, {"frequency_cm-1": 214, "symmetry": "Eu", "allowed_in": "infrared", "gruneisen_parameter": 1.52, "slope_cm-1_per_GPa": 6.6, "kinetic_energy_and_motion": "F 97%; stretches Ag–F"}, {"frequency_cm-1": 222, "symmetry": "Au", "allowed_in": "infrared", "gruneisen_parameter": 1.05, "slope_cm-1_per_GPa": 4.8, "kinetic_energy_and_motion": "F 93%"}, {"frequency_cm-1": 225, "symmetry": "Ag", "allowed_in": "Raman", "gruneisen_parameter": 0.62, "slope_cm-1_per_GPa": 2.8, "kinetic_energy_and_motion": "F 99%; bends RuF₆ groups"}, {"frequency_cm-1": 228, "symmetry": "Eg", "allowed_in": "Raman", "gruneisen_parameter": 0.88, "slope_cm-1_per_GPa": 4.1, "kinetic_energy_and_motion": "F 89%"}, {"frequency_cm-1": 230, "symmetry": "Au", "allowed_in": "infrared", "gruneisen_parameter": 0.79, "slope_cm-1_per_GPa": 3.7, "kinetic_energy_and_motion": "F 92%"}, {"frequency_cm-1": 250, "symmetry": "Ag", "allowed_in": "Raman", "gruneisen_parameter": 1.05, "slope_cm-1_per_GPa": 5.3, "kinetic_energy_and_motion": "F 100%; stretches Ag–F"}, {"frequency_cm-1": 255, "symmetry": "Au", "allowed_in": "infrared", "gruneisen_parameter": -0.23, "slope_cm-1_per_GPa": -1.2, "kinetic_energy_and_motion": "F 80%, Ru 16%; bends RuF₆ groups"}, {"frequency_cm-1": 279, "symmetry": "Au", "allowed_in": "infrared", "gruneisen_parameter": 1.55, "slope_cm-1_per_GPa": 8.8, "kinetic_energy_and_motion": "F 80%, Ag 19%; stretches Ag–F"}, {"frequency_cm-1": 289, "symmetry": "Eu", "allowed_in": "infrared", "gruneisen_parameter": 0.45, "slope_cm-1_per_GPa": 2.7, "kinetic_energy_and_motion": "F 77%, Ru 22%; bends RuF₆ groups"}, {"frequency_cm-1": 315, "symmetry": "Eg", "allowed_in": "Raman", "gruneisen_parameter": 1.35, "slope_cm-1_per_GPa": 8.7, "kinetic_energy_and_motion": "F 82%, Ag 18%; stretches Ag–F"}, {"frequency_cm-1": 350, "symmetry": "Eu", "allowed_in": "infrared", "gruneisen_parameter": 1.3, "slope_cm-1_per_GPa": 9.3, "kinetic_energy_and_motion": "F 82%, Ag 18%; stretches Ag–F"}, {"frequency_cm-1": 388, "symmetry": "Ag", "allowed_in": "Raman", "gruneisen_parameter": 1.23, "slope_cm-1_per_GPa": 9.8, "kinetic_energy_and_motion": "F 84%, Ag 16%; stretches Ag–F"}, {"frequency_cm-1": 513, "symmetry": "Eg", "allowed_in": "Raman", "gruneisen_parameter": -0.06, "slope_cm-1_per_GPa": -0.6, "kinetic_energy_and_motion": "F 100%; stretches Ru–F antisymmetrically"}, {"frequency_cm-1": 531, "symmetry": "Ag", "allowed_in": "Raman", "gruneisen_parameter": -0.1, "slope_cm-1_per_GPa": -1.1, "kinetic_energy_and_motion": "F 100%; stretches Ru–F symmetrically"}, {"frequency_cm-1": 567, "symmetry": "Au", "allowed_in": "infrared", "gruneisen_parameter": -0.14, "slope_cm-1_per_GPa": -1.7, "kinetic_energy_and_motion": "F 70%, Ru 30%; stretches Ru–F antisymmetrically"}, {"frequency_cm-1": 573, "symmetry": "Eu", "allowed_in": "infrared", "gruneisen_parameter": -0.08, "slope_cm-1_per_GPa": -1.0, "kinetic_energy_and_motion": "F 68%, Ru 32%; stretches Ru–F antisymmetrically"}], "bulk_modulus_GPa": 49, "percent_change_of_axes_for_1_percent_of_volume": {"a": 0.27, "c": 0.46}}, "ground_state": {"method": "r²SCAN", "program": "dft", "energy_above_hull_meV_per_atom": 12, "magnetic_order": "antiferromagnetic"}, "notes_on_the_results": {"notes": ["A separate calculation of its harmonic spectrum, by frozen waves, found no imaginary mode at its own wavevectors.", "The remaining notes are on the crystal's structure and ground state.", "Without a U, the gap in r²SCAN of a compound with moments on an open d shell can be several times too narrow.", "The ground state leaves out spin–orbit coupling, which is strong on Ru, and can change or remove the moments, and with them the order and any gap."]}, "run_times": {"this_property": ["r²SCAN relaxation in a fixed cell, 7 runs (38 atoms, 81 k-points, spin-polarised): from 32 s (1 step) to 2.0 min (5 steps) on 16 vCPUs (AMD EPYC), summing to 8.3 min.", "r²SCAN finite-difference Γ-point phonons with their ground state, 3 runs (38 atoms, 81 k-points, spin-polarised): 64 min to 1.8 h each on 16 vCPUs (Intel Xeon), summing to 4.3 h.", "Together these used 70 vCPU-hours."]}}